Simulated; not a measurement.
{"formula": "Fr2SnI6", "space_group": "Fm-3m", "property": "spin–orbit splittings at the band edges", "method": {"name": "r²SCAN with spin–orbit coupling", "program": "dft", "known_error": "In our tests on 11 semiconductors with no atom heavier than tellurium, r²SCAN's split-off energies were typically 5% under the measured ones (in Carrier and Wei, arXiv:cond-mat/0403409), while its gaps are usually too narrow, and its spin splittings have had only one test against measurement (Sakano et al., arXiv:1205.3005)."}, "notes": ["The bands, and so the gap, were made self-consistent with spin–orbit coupling, with no atom moved.", "The crystal has an inversion, which with time reversal keeps every level twofold, so no band's spins are split.", "The remaining notes are on the crystal's structure and ground state.", "Nearly all the compounds of Fr from which the hull is built are copies of like elements' compounds, so a missing competing phase is likelier than usual."], "caution": "Some of these results are doubtful; see the notes after them.", "values": {"r²SCAN_gap_without_the_coupling_eV": 0.35, "r²SCAN_gap_with_the_coupling_eV": 0.25, "valence_top_at": "Γ", "conduction_bottom_at": "Γ", "valence_spin_splitting_meV": 0, "valence_spin_splitting_coefficient_α_eV_Å": 0, "conduction_spin_splitting_meV": 0, "conduction_spin_splitting_coefficient_α_eV_Å": 0}, "structure": {"cell": {"a": 11.686}, "sites": [["Fr", "8c", 0.25, 0.25, 0.25], ["Sn", "4a", 0, 0, 0], ["I", "24e", 0.2463, 0, 0]], "relaxed_in": "r²SCAN+rVV10", "starting_structure": "a guess, made by putting other elements into another crystal's structure, with its cell estimated from like compounds, by learned potentials and a fit to DFT's volumes"}, "ground_state": {"method": "r²SCAN+rVV10", "program": "dft", "energy_above_hull_meV_per_atom": 0, "magnetic_order": "none"}, "notes_on_the_results": {"notes": ["Without the coupling, the valence edge at Γ is a threefold level. With it, the second pair of levels there lies under 1 meV lower than the first, and the third 282 meV lower. The closest fit to one threefold level has a split-off energy of 282 meV. That doesn't count as a value, since without the coupling another level lies 412 meV lower, and the coupling here may be strong enough to mingle the two.", "Without the coupling, the conduction edge isn't a threefold level that lies clear of the other bands, so it gets no split-off energy.", "The remaining notes are on the crystal's structure and ground state.", "In r²SCAN+rVV10, a gap as narrow as this crystal's is often half the real one, or less."]}, "run_times": {"this_property": ["r²SCAN single point, 2 runs (9 atoms): 16 s (3×3×3 k-mesh) and 26 s (5×5×5 k-mesh) on 4 vCPUs (Intel Xeon).", "r²SCAN single point with band energies, 2 runs (9 atoms, 4×4×4 k-mesh): 29 s (bands at 2 k-points) and 57 s (bands at 32 k-points) on 4 vCPUs (Intel Xeon).", "r²SCAN+SOC single point with band energies (9 atoms, 4×4×4 k-mesh, with a search for the band edges over many further k-points): 53 s on 16 vCPUs (AMD EPYC).", "Together these used 23 vCPU-minutes."]}}